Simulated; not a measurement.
{"title": "Electromigration: the electrons' wind on dissolved Ga as it jumps into a vacancy of Rh", "method": "Plane-wave PAW DFT, at 570 eV with a Fermi–Dirac smearing of 0.1 eV and no spin–orbit coupling, in a cell of 64 sites at the cold lattice. r²SCAN relaxed this named jump's ends, from shaken starts, and its path, by a nudged elastic band of five images, and searched its start and top for lower electronic states. Other routes through the crystal weren't searched here. On a spline through that band, and with no further relaxation, 9 images (half of them by symmetry) gave self-consistent Hamiltonians on 5×5×5 k-points, which the program projected on s, p and d orbitals on 2×2×2. The highest energy is that of a parabola through the top three. The wind is from our own script, and not from that program. It sets each Hamiltonian into the infinite crystal, solves for the scattered waves at the Fermi level (broadened by 0.06 eV) to all orders, fills them as a current would with one relaxation time for all, and sums their work on the atom and its yielding neighbours. Between images it interpolates the Hamiltonians by a cubic, and takes more points of that wherever the force peaks. PBEsol, RPBE and LAK take the same path, scaled to each one's own volume of the crystal, and start from the same spin state. This is a jump in the bulk, whereas atoms in a thin line mostly move along its boundaries and faces. LAK's energies aren't given.", "our tests": "From cells of 64 sites to ones of 108 or 125, r²SCAN's K changed by 1 to 11% for the own atoms of Al, Cu and Mo, by 9 µΩ·cm (over half of a value near zero) for Rh's, and by 40% for Ni in NiAl. From about 100 sites to twice as many, it changed by 7% for that jump and by 4% for one of Al in CuAl2. Twice as many images changed it by 2% or less for Mn in Cu and Nb in Al3Nb, by 3 and 12 µΩ·cm (17% and nearly all, of values near zero) for Ir in IrAl and Rh in RhSi, and by 6 to 48% for Co in Cu, Rh, Ir, W and Co2Si, whose electronic state seems to switch on the way. A band of 11 images changed it by at most 5% in five crooked jumps, and twice the broadening raised Mo's by 11%. On unrelaxed jumps in PBEsol, a rough second route through the program's own linear response gave the force at the top within about 15% in Cu and Al and 35% in Mo. The single relaxation time is untested, and matters most where electrons and holes nearly cancel.", "lab check": "This method missed its lab check. Against 14 firmly measured effective charges times resistivities, nearly all in noble or simple metals, the main method had the wrong sign in 1 (sodium, whose cold cell distorted), and erred by a factor of 1.7 on average, with a wrong sign counted as tenfold. Against 14 less certain ones it had the wrong sign in 4, and the factor was 3.3. In transition metals its sign was wrong in 3 of 4. Most measurements include the direct force, and laboratories differ severalfold. We found none for Ru, Mo, Rh, Ir, W or a compound.", "host": {"formula": "Rh", "structure": "fcc", "space group": "Fm-3m (225)", "a, b and c in r²SCAN, Å": [3.802, 3.802, 3.802]}, "jump": {"sites": "from the Rh site to another", "length, Å": 2.69, "in units of a, b and c": [0.0, 0.5, 0.5]}, "result": {"about": "K is the current's work over the whole jump, divided by the jump's length, the charge e and the current density. It's negative where the atom is pushed along the electrons' flow, towards the anode, and K over the metal's resistivity is the wind's part of this jump's effective charge Z*. The field's direct force isn't in it. An element's measured Z* combines all the jumps that carry it through the crystal, and a solute's also has the flow of vacancies around it.", "the wind's coefficient K, in µΩ·cm, for a current along the jump": {"r²SCAN": 47, "PBEsol": 48, "RPBE": 48, "LAK": 44}, "K with the Fermi level 0.05 eV lower and higher, in r²SCAN": [49, 45], "direction": "As calculated, with the current along the jump, the wind pushes it against the electrons' flow in each method, and their range is 9% of their mean. K's real sign may be the opposite, since this method often had the wrong sign against the few, uncertain measurements in transition metals.", "the size of its mean force at 10 MA/cm², in r²SCAN, eV/µm": 0.047, "the highest energy over the start, with no current, eV": {"r²SCAN": 0.55, "PBEsol": 0.59, "RPBE": 0.5}, "rates": {"about": "The common logarithm of (kT/h) exp(−E/kT), per second, for this jump once the vacancy is there, with the highest energy as E. The prefactor is assumed, so it may be a power of ten or two off. In our tests, larger cells changed such barriers by up to 7%, or by up to about 2.5 powers of ten at 105 °C.", "105 °C": {"r²SCAN": 5.6, "PBEsol": 5.0, "RPBE": 6.2}, "400 °C": {"r²SCAN": 9.0, "PBEsol": 8.7, "RPBE": 9.4}}}, "along the path, in r²SCAN": {"the atom's progress along the jump at each image, Å": [0.08, 0.39, 0.7, 1.02, 1.34, 1.67, 1.99, 2.3, 2.6], "energy at each image, eV": [0.0, 0.1, 0.31, 0.48, 0.55, 0.48, 0.31, 0.1, 0.0], "K in each stretch between images, µΩ·cm": [125, 69, 19, -6, -6, 19, 69, 124], "its nearest atoms in r²SCAN, Å": {"at the start": ["4 Rh at 2.65", "2 Rh at 2.68", "3 Rh at 2.73", "1 Rh at 2.74", "1 Rh at 2.75"], "at the top": ["4 Rh at 2.43"]}, "the whole defect's resistivity, µΩ·cm per at.%": {"by our script, with Ziman's formula, along the jump": {"at the start": 4.84, "at the middle image": 4.85}, "at the start, as a mean over directions": {"by that formula": 5.6, "by the program's own solver, in r²SCAN": 5.59}}}, "series": ["The electrons' wind on dissolved Ga in conductors for wiring", "The electrons' wind on atoms that jump 2.69 Å into a vacancy of Rh"], "structures, in r²SCAN": {"crystal": {"primitive vectors, Å": [[0.0, 1.9011, 1.9011], [1.9011, 0.0, 1.9011], [1.9011, 1.9011, 0.0]], "atoms, Å": ["Rh 0 0 0"], "supercell, in primitive vectors": [[4, 0, 0], [0, 4, 0], [0, 0, 4]]}, "the jump's two sites, Å": [[0.0, 0.0, 0.0], [0.0, 1.9011, 1.9011]], "the atom and its nearest at the start, from its first site": ["Ga 0 0.06 0.06", "Rh 1.907 0.013 1.903", "Rh 1.907 1.904 0.013", "Rh -1.906 0.014 1.904", "Rh -1.907 1.905 0.013", "Rh 0 -1.883 1.906", "Rh 0 1.906 -1.882", "Rh -1.903 0 -1.901", "Rh 1.904 0 -1.902", "Rh -1.904 -1.902 0", "Rh 1.904 -1.903 -0.001", "Rh 0 -1.888 -1.886", "Rh 0 0.017 3.783", "Rh 0 3.783 0.017", "Rh -3.797 0.001 0", "Rh 3.797 0 0", "Rh 0 -0.001 -3.792", "Rh 0 -3.793 -0.001"], "the atom and its nearest at the top, from its first site": ["Ga 0 0.95 0.95", "Rh 2 -0.02 1.92", "Rh -2 1.921 -0.019", "Rh 2 1.92 -0.02", "Rh -2 -0.019 1.921", "Rh 0 -1.861 1.883", "Rh 0 1.883 -1.861", "Rh 0 0.018 3.762", "Rh 0 3.762 0.018", "Rh -1.887 -0.003 -1.875", "Rh 1.887 1.904 3.776", "Rh -1.887 -1.876 -0.003", "Rh 1.887 3.777 1.904", "Rh -1.887 1.905 3.777", "Rh 1.887 -0.004 -1.876", "Rh -1.887 3.778 1.905", "Rh 1.887 -1.877 -0.004", "Rh 0 3.774 3.774", "Rh 0 -1.873 -1.873"]}, "run_times": ["r²SCAN relaxation of the perfect crystal (1 atoms): 4 s on 8 vCPUs (AMD EPYC).", "r²SCAN relaxations and nudged elastic band in the DFT code (63 atoms): 3,048 s on 16 vCPUs (Intel Xeon 6975P-C).", "r²SCAN single points along a jump, with their models in local orbitals, in the DFT code (63 atoms): 1,098 s on 16 vCPUs (Intel Xeon 6975P-C).", "PBEsol stresses of the perfect crystal, for its volume, in the DFT code (1 atoms): 6 s on 8 vCPUs (AMD EPYC).", "PBEsol single points along a jump, with their models in local orbitals, in the DFT code (63 atoms): 1,429 s on 16 vCPUs (Intel Xeon Platinum 8488C).", "RPBE stresses of the perfect crystal, for its volume, in the DFT code (1 atoms): 6 s on 8 vCPUs (AMD EPYC).", "RPBE single points along a jump, with their models in local orbitals, in the DFT code (63 atoms): 1,256 s on 16 vCPUs (AMD EPYC 9755).", "LAK stresses of the perfect crystal, for its volume, in the DFT code (1 atoms): 7 s on 8 vCPUs (AMD EPYC).", "LAK single points along a jump, with their models in local orbitals, in the DFT code (63 atoms): 679 s on 16 vCPUs (AMD EPYC).", "r²SCAN residual resistivity in the DFT code (63 atoms): 320 s on 16 vCPUs (AMD EPYC 9755)."]}